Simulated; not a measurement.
{"formula": "PrNiGa2", "space_group": "Cmmm", "property": "Bader charges", "method": {"name": "r²SCAN, with Bader's analysis of the density", "program": "our DFT code", "known_error": "In our tests on ten compounds of lanthanides with 4f in the core, our DFT code's charge on the lanthanide was 0.03 to 0.08 e higher than VASP's, and no other element's differed by more."}, "notes": ["Sites are numbered by element in the order of the structure's list, and are given only where an element's atoms differ by 0.05 e or more.", "A Bader charge is not an oxidation state: in a salt it's usually smaller, and in an alloy it also counts how the atoms share the space.", "Our own script averages the atoms' charges, and gives any maximum of the density on a bond between two like atoms of a non-metal or metalloid to those atoms.", "Electrons between the atoms, as in an electride, count as an atom's unless the density has a maximum there.", "The remaining notes are on the crystal's structure and ground state.", "Pr is calculated as trivalent, with its 4f electrons held in the core, so their moment and levels are left out. Its PAW file is pslibrary's, regenerated with an added f projector that was set by agreement with VASP."], "caution": "The crystal's structure or ground state is in some doubt; see the notes after the results.", "structure": {"cell": {"a": 4.2, "b": 17.452, "c": 4.185}, "sites": [["Pr", "4i", 0, 0.3581, 0], ["Ni", "4j", 0, 0.0719, 0.5], ["Ga", "2a", 0, 0, 0], ["Ga", "2c", 0.5, 0, 0.5], ["Ga", "4j", 0, 0.209, 0.5]], "relaxed_in": "r²SCAN", "starting_structure": "a calculated one from the Materials Project"}, "values": {"mean_charges_e": {"Pr": 1.51, "Ni": -0.67, "Ga": -0.42}, "charges_of_unlike_sites_e": {"Ga1": -0.15, "Ga2": -0.16, "Ga3": -0.69}, "mean_basin_volumes_Å3": {"Pr": 21.1, "Ni": 15.9, "Ga": 19.9}}, "ground_state": {"method": "r²SCAN", "program": "our DFT code", "energy_above_hull_meV_per_atom": 0, "magnetic_order_without_4f_moments": "none"}, "notes_on_the_results": {"notes": ["The remaining notes are on the crystal's structure and ground state.", "Learned potentials relaxed some other structures of this formula and put them higher, and DFT didn't calculate them, so one may still be lower."]}, "run_times": {"this_property": ["Our DFT code, r²SCAN single point with Bader charges (8 atoms, 540 k-points): 38 s on 4 vCPUs (AMD EPYC)."]}}